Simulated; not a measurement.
{"formula": "FeNi2", "space_group": "C2/m", "property": "magnetic ground state among collinear orders", "method": {"name": "r²SCAN", "program": "dft", "known_error": "On metals of V to Ni other than oxides and halides in our tests, it told rightly whether a magnet has a net moment or is an antiferromagnet in 82 of 96, made strong magnets' net moments 14% too large on average, and gave moments to 13 of 22 that have no magnetic order. Its competing phases and elements may have used any of our builds. Put on one zero, their energies agreed within 0.13 meV per atom in nine of ten, but about one magnetic run in fifty ended in another state."}, "notes": ["The moments are spins alone, and a site's is that within a sphere whose radius is about 0.4 of its atom's shortest bond.", "A label such as Ni1 counts that element's sites, in the structure's order.", "Moments that are too large can reverse the polarisation's sign, as they do in iron.", "r²SCAN puts the magnetic metals Cr, Fe and Co too low in energy beside many of their compounds, so one that has been made can seem unstable, most of all where that element is among its competing phases.", "In our tests r²SCAN made most magnetic metals' net moments too large, a few by over half. A weak moment can be several times too large, and even a large one may not be real."], "caution": "Some of these results are doubtful; see the notes after them.", "values": {"magnetic_order": "ferromagnetic", "kind_of_order_is_decided_in_this_method": true, "net_moment_μB_per_formula_unit": 4.36, "magnetisation_T": 1.54, "site_moments_μB": {"Fe": 3.03, "Ni1": 0.78, "Ni2": 0.79}, "spin_polarisation_at_fermi_level_percent": -66, "list_of_orders": [{"order": "parallel spins", "energy_meV_per_magnetic_atom": 0}, {"order": "spins opposed in none of the Fe–Fe pairs at 2.50 Å, none at 2.64 Å, none at 3.37 Å and all at 4.33 Å", "energy_meV_per_magnetic_atom": 58}, {"order": "spins opposed in none of the Fe–Fe pairs at 2.50 Å, none at 2.64 Å, all at 3.37 Å and none at 4.33 Å", "energy_meV_per_magnetic_atom": 73}, {"order": "spins opposed in none of the Fe–Fe pairs at 2.50 Å, all at 2.64 Å, none at 3.37 Å and all at 4.33 Å", "energy_meV_per_magnetic_atom": 76}, {"order": "spins opposed in all of the Fe–Fe pairs at 2.50 Å, half at 2.64 Å, none at 3.37 Å and half at 4.33 Å", "energy_meV_per_magnetic_atom": 141}]}, "measured": ["Measured on FeNi2 (alloy, Fm-3m): saturation moment per atom 1.444 μB (2 K, SQUID)."], "structure": {"cell": {"a": 10.856, "b": 2.502, "c": 5.003, "beta": 103.78}, "sites": [["Fe", "4i", 0.1595, 0, 0.0845], ["Ni", "4i", 0.1698, 0, 0.5911], ["Ni", "4i", 0.4989, 0, 0.2581]], "relaxed_in": "r²SCAN", "starting_structure": "a calculated one from the Alexandria database"}, "ground_state": {"method": "r²SCAN", "program": "dft", "energy_above_hull_meV_per_atom": 62}, "notes_on_the_results": {"notes": ["By their coarse meshes of k-points, the list's energies can be several meV off.", "The polarisation is averaged over about 0.1 eV, and is negative since it favours the minority spin.", "Another structure of this formula, one from Alexandria in space group I4_1/amd, lies 47 meV per atom below the crystal.", "This is the lowest state found from 15 collinear starts. The list's distances and energies, per Fe or Ni atom, are from rougher runs with fewer k-points, on the structure relaxed from parallel spins. With the two compared states relaxed and with the full k-points, the best other state lies 56 meV per Fe or Ni atom higher. The list leaves out further states, from +79 up."]}}